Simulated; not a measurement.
{"subject": "a clean grain boundary", "material": "Cu (fcc)", "boundary": "Σ11 (332)[1-10] symmetric tilt boundary", "method": "Plane-wave PAW DFT in our DFT code, at 0 K, without vibrations or spin–orbit coupling. The cell is a periodic bicrystal of 62 atoms, with two equivalent boundaries about 12 Å apart. r²SCAN relaxed its atoms (to 0.01 eV/Å, from a shaken start in place of the program's test for saddles) and its third vector, with the other two held at r²SCAN's bulk lattice. The boundary's energy is the bicrystal's excess over the perfect crystal, on the same k-points in the plane. The work of separation is the energy to part one boundary into two faces in the same repeat, so it has no plastic work and no larger reconstruction. The faces are as the cut leaves them, and may keep part of the boundary. r²SCAN relaxed the faces on a coarser mesh, and their energy is on the bicrystal's. The values in PBEsol and RPBE are single points on r²SCAN's structures, scaled evenly to each method's own bulk volume. The bicrystal's mesh has 108 k-points, a Gaussian smearing of 0.15 eV is extrapolated to none, and the smooth cutoff's middle is 450 eV in r²SCAN, 450 eV in PBEsol and 450 eV in RPBE. The search for lower electronic states was on for these energies.", "search": "Potentials only proposed the structures. 1,352 trials, many with annealing, varied the grains' slide and the boundary's number of atoms, in repeats of up to 3 coincidence cells. Most ran on the learned potential NEP89, and the learned potential PET-MAD ranked the best. The first two searches, which were independent, ended on the same energy. r²SCAN relaxed 4 candidates, and this is the lowest that ended soundly, or the simplest within 0.003 J/m² plus 0.7% of it. The cut is the weakest that the potential found among 55 flat and wavy ones.", "lab_check": "This sort missed its lab check, of clean boundaries in metals. The median of three of our higher-energy boundaries stood for a polycrystal. The energies were measured hot, and ours are at 0 K. Works of separation are unchecked.", "our_tests": "These are of samples from all our crystals. Of 62 boundaries searched again, about three times as long and from other seeds, 4 fell by 3 to 5% in energy and no other by over 1%. In 30, grains 1.7 times as thick changed the energy by 1.3% on average (at most 6.5%), and the excess volume by 0.03 Å (10% of its mean). Relaxing 13 again, with no symmetry and the program's own tolerances and test for saddles, left 12 within 0.5%, while one grain of the other transformed. On six, VASP's r²SCAN was within 3% of our DFT code's in the work of separation, and in the energy within 4%, or 0.003 J/m² for a twin of 0.02.", "geometry": {"relation": "The upper grain is the lower one turned by 180° about the boundary's normal.", "disorientation_deg": 50.5, "lower_grain's_directions": {"x": "[1-10]", "y": "[11-3]"}, "r²SCAN_lattice_constants_A": [3.576, 3.576, 3.576], "in_series": ["symmetric tilt about [1-10], at 129.5° (the tilt angle, which is 0° on (001))", "the misorientation of the (113) twin, on other planes through [1-10], at 90.0° (the plane's inclination to (113))"]}, "boundary_energy_J_m2": {"r²SCAN": 0.771, "PBEsol": 0.807, "RPBE": 0.631}, "work_of_separation_J_m2": {"r²SCAN": 2.65, "PBEsol": 2.79, "RPBE": 1.83}, "agreement": "The methods agree on the sign of the boundary's energy, and span 23% of r²SCAN's value. The methods agree on the sign of the work of separation, and span 36% of r²SCAN's value.", "r²SCAN_form": {"about": "A bond joins atoms within 3.05 Å. An atom is disturbed if its nearest shells, of twelve or more atoms, lie, as a root mean square, over a tenth of the shortest bond from their places in either grain. A hole's radius is the distance from its middle to the nearest nucleus. Counts are for one boundary.", "excess_volume_A3_per_A2": 0.24, "repeat_in_coincidence_cells": 1, "repeat's_area_A2": 30.0, "the_boundary's_plane_is": "a glide plane", "disturbed_atoms_per_nm2": 40.0, "net_bonds_missing_per_nm2": 13.3, "bonds_cut_in_separation_per_nm2": 46.7, "shortest_distances_A": {"bicrystal": {"Cu–Cu": 2.35}, "bulk": {"Cu–Cu": 2.53}}, "roomiest_hole's_radius_A": {"bicrystal": 2.02, "bulk": 1.79}}, "r²SCAN_sites": {"about": "The 8 most disturbed of the boundary's unlike sites, and then the bulk's.", "columns": ["element", "height_over_the_boundary_A", "in_each_repeat", "bonds", "shortest_bond_A", "mean_bond_A", "voronoi_volume_A3", "bader_charge_e"], "rows": [["Cu", 1.5, 2, 12, 2.51, 2.63, 12.9, 0.03], ["Cu", 0.59, 2, 10, 2.35, 2.46, 11.5, -0.03], ["Cu", 1.41, 2, 12, 2.46, 2.54, 11.5, -0.01], ["Cu", 1.07, 2, 11, 2.35, 2.56, 12.4, 0.02], ["Cu", 2.36, 2, 11, 2.42, 2.5, 11.5, -0.03], ["Cu", 0.65, 2, 12, 2.49, 2.55, 11.8, 0.0], ["Cu", 4.19, 2, 12, 2.44, 2.53, 11.3, -0.02], ["Cu", 3.58, 2, 12, 2.46, 2.56, 11.9, 0.02], ["Cu", "bulk", null, 12, 2.53, 2.53, 11.4, 0.0]]}, "r²SCAN_other_forms": [{"repeat_in_coincidence_cells": 1, "boundary_energy_J_m2": 0.827, "excess_volume_A3_per_A2": 0.29}], "r²SCAN_structure": {"about": "The relaxed bicrystal, in Cartesian Å. One boundary lies at z = 12.05, and the other at about 0.", "cell": [[2.528, 0.0, 0.0], [0.0, 11.859, 0.0], [0.0, 0.0, 24.108]], "atoms": ["Cu 1.26 0.14 0.59", "Cu 0.00 2.31 0.65", "Cu 1.26 4.41 1.07", "Cu 0.00 6.72 1.41", "Cu 1.26 8.96 1.50", "Cu 0.00 10.95 2.36", "Cu 1.26 1.31 2.70", "Cu 0.00 3.45 2.99", "Cu 1.26 5.65 3.30", "Cu 0.00 7.88 3.58", "Cu 1.26 9.94 4.19", "Cu 0.00 0.23 4.61", "Cu 1.26 2.41 4.92", "Cu 0.00 4.59 5.21", "Cu 1.26 6.78 5.52", "Cu 0.00 8.89 6.03", "Cu 1.26 11.00 6.53", "Cu 0.00 1.34 6.84", "Cu 1.26 3.52 7.13", "Cu 0.00 5.70 7.44", "Cu 1.26 7.85 7.87", "Cu 0.00 9.91 8.48", "Cu 1.26 0.28 8.76", "Cu 0.00 2.48 9.07", "Cu 1.26 4.62 9.36", "Cu 0.00 6.84 9.69", "Cu 1.26 8.83 10.56", "Cu 0.00 11.07 10.64", "Cu 1.26 1.51 10.98", "Cu 0.00 3.62 11.41", "Cu 1.26 5.79 11.46", "Cu 1.26 11.71 12.65", "Cu 0.00 9.54 12.70", "Cu 1.26 7.44 13.12", "Cu 0.00 5.14 13.47", "Cu 1.26 2.90 13.55", "Cu 0.00 0.91 14.42", "Cu 1.26 10.55 14.75", "Cu 0.00 8.41 15.04", "Cu 1.26 6.21 15.35", "Cu 0.00 3.98 15.63", "Cu 1.26 1.92 16.24", "Cu 0.00 11.63 16.67", "Cu 1.26 9.45 16.97", "Cu 0.00 7.27 17.27", "Cu 1.26 5.08 17.57", "Cu 0.00 2.96 18.08", "Cu 1.26 0.85 18.59", "Cu 0.00 10.52 18.90", "Cu 1.26 8.34 19.19", "Cu 0.00 6.16 19.49", "Cu 1.26 4.01 19.92", "Cu 0.00 1.95 20.53", "Cu 1.26 11.58 20.81", "Cu 0.00 9.38 21.12", "Cu 1.26 7.24 21.41", "Cu 0.00 5.02 21.74", "Cu 1.26 3.03 22.61", "Cu 0.00 0.79 22.69", "Cu 1.26 10.34 23.04", "Cu 0.00 8.24 23.46", "Cu 1.26 6.07 23.51"]}, "run_times": ["search for the boundary's low forms, on the learned potential NEP89 (in LAMMPS) and the learned potential PET-MAD, 2 runs: 542 to 543 s each on 16 vCPUs (AMD EPYC).", "r²SCAN relaxation of the bulk, in our DFT code (1 atoms): 13 s on 16 vCPUs (AMD EPYC).", "r²SCAN relaxation of one form of the boundary, with single points of it and of the perfect crystal, in our DFT code, 4 runs (62 to 64 atoms): 118 to 164 s each on 16 vCPUs (AMD EPYC).", "search for the boundary's lowest vacancy and self-interstitial, on the search's potentials (248 atoms): 115 s on 16 vCPUs (AMD EPYC).", "r²SCAN relaxation of the boundary's supercell, in our DFT code, 2 runs (248 atoms): 34 to 121 s each on 32 vCPUs (AMD EPYC).", "search for the weakest cut, on the learned potential PET-MAD (62 atoms): 65 s on 16 vCPUs (AMD EPYC).", "r²SCAN relaxation and single point of the cleaved cell, in our DFT code (62 atoms): 401 s on 16 vCPUs (AMD EPYC).", "r²SCAN single points of the bicrystal and the perfect crystal, in our DFT code, 2 runs (62 atoms): 420 to 788 s each on 16 vCPUs (AMD EPYC).", "PBEsol relaxation of the bulk, in our DFT code (1 atoms): 12 s on 16 vCPUs (AMD EPYC).", "PBEsol single points of the bicrystal and the perfect crystal, in our DFT code (62 atoms): 216 s on 16 vCPUs (AMD EPYC).", "PBEsol single point of the cleaved cell, in our DFT code (62 atoms): 198 s on 16 vCPUs (AMD EPYC).", "RPBE relaxation of the bulk, in our DFT code (1 atoms): 13 s on 16 vCPUs (AMD EPYC).", "RPBE single points of the bicrystal and the perfect crystal, in our DFT code (62 atoms): 177 s on 16 vCPUs (AMD EPYC).", "RPBE single point of the cleaved cell, in our DFT code (62 atoms): 262 s on 16 vCPUs (AMD EPYC)."]}